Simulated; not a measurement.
{"formula": "EuThGe2O7", "space_group": "C2", "property": "relaxed structure and formation energy", "method": {"name": "r²SCAN", "program": "our DFT code", "known_error": "On oxides and halides in our tests, it missed measured formation enthalpies by 0.07 eV per atom and volumes by 1% on average. Its competing phases and elements may have used any of our builds. Put on one zero, their energies agreed within 0.13 meV per atom in nine of ten, but about one magnetic run in fifty ended in another state."}, "notes": ["A learned potential took the relaxation's first steps, and DFT finished it. No distortion of lower symmetry was looked for, except any that an order of spins or orbitals brings, so the crystal may be unstable against one.", "The values with spin–orbit coupling rest on a further run, with no atom moved and the spins started along c. All the others leave it out. In our tests on ThN and ThTe, the coupling raised the formation energy by 0.01 eV per atom in our DFT code, but by 0.06 and 0.03 in VASP.", "The hull is built from a list of measured and predicted phases of these elements, in the same method. Most of those were relaxed by a learned potential and then loosely by DFT, which in a few left the potential's cell as it was.", "In our tests the cohesive energies of Th to Cm missed by up to 1 eV per atom.", "A label such as O1 counts that element's sites, in the structure's order.", "Our list of phases has no other structure of this formula, so none was compared.", "r²SCAN can make the volume of a compound of divalent Eu 5% too small.", "Thorium has no stable isotope, so this crystal is radioactive.", "r²SCAN can choose the wrong magnetic order in a metal."], "caution": "Some of these results are doubtful; see the notes after them.", "structure": {"cell": {"a": 7.397, "b": 9.492, "c": 4.991, "beta": 101.17}, "sites": [["Eu", "2a", 0, 0, 0], ["Th", "2a", 0, 0.6032, 0], ["Ge", "4c", 0.216, 0.2865, 0.4208], ["O", "2b", 0, 0.2377, 0.5], ["O", "4c", 0.1228, 0.7925, 0.2743], ["O", "4c", 0.2085, 0.4417, 0.2307], ["O", "4c", 0.238, 0.6415, 0.7737]], "relaxed_in": "r²SCAN", "before_relaxation": {"source": "a calculated one from the Alexandria database", "space_group": "C2", "cell": {"a": 7.445, "b": 9.588, "c": 5.052, "beta": 101.57}, "sites": [["Eu", "2a", 0, 0, 0], ["Th", "2a", 0, 0.6069, 0], ["Ge", "4c", 0.2145, 0.288, 0.4181], ["O", "2b", 0, 0.2341, 0.5], ["O", "4c", 0.1218, 0.7943, 0.2759], ["O", "4c", 0.2041, 0.4444, 0.2297], ["O", "4c", 0.2396, 0.6439, 0.7802]]}}, "values": {"formation_energy_eV_per_atom": -2.72, "energy_above_hull_meV_per_atom": 64, "cohesive_energy_eV_per_atom": 5.97, "band_gap_eV": 0.0, "states_at_fermi_level_per_eV_per_atom": null, "unenhanced_sommerfeld_coefficient_mJ_per_K2_per_mol_of_atoms": null, "density_g_per_cm3": 6.19, "volume_Å3_per_atom": 15.63, "magnetic_order": "ferromagnetic", "kind_of_order_is_decided_in_this_method": false, "net_moment_μB_per_formula_unit": 6.98, "formation_energy_with_spin_orbit_eV_per_atom": -2.72, "band_gap_with_spin_orbit_eV": 0.0, "states_at_fermi_level_with_spin_orbit_per_eV_per_atom": null, "dimensions_of_bonding": 3, "is_polar": true, "nearest_neighbours_Å": {"Ge–O": 1.74, "Th–O": 2.3, "Eu–O": 2.45}, "neighbours": {"Eu": "8 O (6 at 2.45 to 2.69 and 2 at 3.36 Å)", "Th": "6 O (2 at 2.30, 2 at 2.32 and 2 at 2.33 Å) [ThO₆ octahedron, angles 79 to 111°]", "Ge": "4 O at 1.74 to 1.78 Å [GeO₄ tetrahedron, angles 101 to 114°]", "O1": "2 Ge at 1.78 Å (150° apart) and 2 Eu at 3.36 Å", "O2, O3 and O4": "1 Ge at 1.74 to 1.76 Å, 1 Th at 2.30 to 2.33 Å and 1 Eu at 2.45 to 2.69 Å"}, "shortest_distances_of_other_pairs_Å": {"Ge–Ge": 3.44, "Eu–Ge": 3.61, "Th–Ge": 3.67, "Eu–Th": 3.77}, "lowest_mixture_of_other_formulas": [{"formula": "ThGeO4", "space_group": "I4_1/amd", "share_of_atoms": 0.545, "formation_energy_eV_per_atom": -3.015, "structure_is_from": "the Materials Project"}, {"formula": "Eu5Ge3O13", "space_group": "P6_3/m", "share_of_atoms": 0.382, "formation_energy_eV_per_atom": -2.723, "structure_is_by_analogy": true}, {"formula": "GeO2", "space_group": "P4_2/mnm", "share_of_atoms": 0.054, "formation_energy_eV_per_atom": -1.818, "structure_is_from": "the Materials Project"}, {"formula": "Ge", "share_of_atoms": 0.018}], "energy_above_that_mixture_meV_per_atom": 64}, "notes_on_the_results": {"notes": ["Through its 8 O, Eu shares edges with 3 Th and 2 Ge, and corners with 2 Eu and 6 Ge. Through its 6 O, Th shares edges with 3 Eu, and corners with 6 Ge. Through its 4 O, Ge shares an edge with 1 Eu, and corners with 3 Eu, 3 Th and 1 Ge (Ge–O–Ge 150°).", "The formation energy is relative to distorted bcc Eu (antiferromagnetic in r²SCAN), fcc Th, diamond Ge and O₂ molecules.", "Going by its formulas, the lowest mixture of competing phases holds more trivalent Eu than the crystal does. r²SCAN binds that ion too weakly, and so puts the crystal too low against that mixture.", "The magnetic order is undecided, since the lowest states are too close to rank with confidence.", "It has no gap, as the valence and conduction bands overlap, by at least 0.09 eV. r²SCAN puts europium's filled 4f states too high, which often closes a gap, and then makes its magnetic order unreliable. In that functional the crystal's electrons nearly fill whole bands, so the real one may well be a semiconductor.", "With spin–orbit coupling it has no gap, as the valence and conduction bands, of both spins together, overlap by at least 0.08 eV. Without it there is none, as they overlap by at least 0.03 eV. The two overlaps come from different k-points, so a change in them needn't all be the coupling's.", "No value is given for the states at the Fermi level or the Sommerfeld coefficient, since the states vary too steeply with energy there for an average to describe them."]}, "run_times": {"relaxation_and_ground_state": ["The learned potential PET-OMat, first guess at the structure, which DFT may not use (11 atoms): 15 s on 4 vCPUs (Intel Xeon).", "Our DFT code, r²SCAN single point (11 atoms, 48 k-points, spin-polarised): 29 s on 4 vCPUs (Intel Xeon).", "Our DFT code, r²SCAN single point, 11 runs (spin-polarised): from 12 s (11 atoms, 196 k-points, light settings) to 4.3 min (22 atoms, 288 k-points) on 16 vCPUs (Intel Xeon), summing to 9.7 min.", "Our DFT code, r²SCAN relaxation (11 atoms, 252 k-points, spin-polarised, 6 steps): 50 s on 16 vCPUs (Intel Xeon).", "Our DFT code, r²SCAN single point with band energies, 3 runs (11 atoms, 576 k-points, spin-polarised): from 58 s (bands at 6 k-points) to 76 s (bands at 376 k-points) on 16 vCPUs (Intel Xeon), summing to 3.3 min.", "Our DFT code, r²SCAN single point with density of states (11 atoms, 135 k-points, 1,080-point k-mesh for the density of states, spin-polarised): 36 s on 16 vCPUs (Intel Xeon).", "Our DFT code, r²SCAN+SOC single point with density of states (11 atoms, 135 k-points, 1,080-point k-mesh for the density of states): 2.3 min on 16 vCPUs (Intel Xeon).", "Our DFT code, r²SCAN+SOC single point with band energies (11 atoms, 135 k-points, bands at 16 k-points): 48 s on 16 vCPUs (Intel Xeon).", "Together these used 4.7 vCPU-hours."]}}